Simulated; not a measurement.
{"formula": "Pd2ZrSn", "space_group": "Fm-3m", "property": "relaxed structure and ground state", "method": {"name": "r²SCAN+rVV10", "program": "dft", "spin_orbit_shift_from": {"band gap": "r²SCAN+rVV10+SOC", "formation energy": "r²SCAN+rVV10+SOC"}, "in_general": "The crystal is relaxed with density functional theory in a plane-wave PAW code, using r²SCAN+rVV10, with spin. That is r²SCAN, a meta-GGA functional, with the nonlocal rVV10 term for dispersion forces. DFT starts from a learned potential's guess (PET-MAD or PET-OMat) where that lies near the starting structure, and from the starting structure too where the guess goes far. A few collinear magnetic orders are tried wherever a moment survives, and the relaxation keeps the starting symmetry unless such an order lowers it. All this is at 0 K, for perfectly ordered crystals, without zero-point energy, spin–orbit coupling or a Hubbard U."}, "structure": {"cell": {"a": 6.568}, "sites": [["Pd", "8c", 0.25, 0.25, 0.25], ["Zr", "4a", 0, 0, 0], ["Sn", "4b", 0.5, 0.5, 0.5]], "relaxed_in": "r²SCAN+rVV10", "starting_structure": "a calculated one from the Materials Cloud three-dimensional crystals database, as copied in the data set Massive Atomic Diversity", "before_relaxation": {"space_group": "Fm-3m", "cell": {"a": 6.542}, "sites": [["Pd", "8c", 0.25, 0.25, 0.25], ["Zr", "4a", 0, 0, 0], ["Sn", "4b", 0.5, 0.5, 0.5]]}}, "values": {"volume_Å3_per_atom": 17.71, "density_g_per_cm3": 9.91, "formation_energy_eV_per_atom": -0.775, "cohesive_energy_eV_per_atom": 5.36, "band_gap_eV": 0.0, "formation_energy_with_spin_orbit_eV_per_atom": -0.771, "band_gap_with_spin_orbit_eV": 0.0, "magnetic_order": "none"}, "notes_on_the_results": {"notes": ["Relaxed Pd₂ZrSn: space group Fm-3m, 4 atoms in the primitive cell, 17.71 Å³ per atom, 9.91 g/cm³", "Neighbours: Pd has 4 Sn at 2.84 Å, 4 Zr at 2.84 Å and 6 Pd at 3.28 Å. Zr has 8 Pd at 2.84 Å and 6 Sn at 3.28 Å. Sn has 8 Pd at 2.84 Å and 6 Zr at 3.28 Å.", "Formation energy: −0.775 eV per atom, from fcc Pd (space group Fm-3m, ferromagnetic in r²SCAN+rVV10, unlike the real metal; the moments lower it by about 10 meV per atom), ω-Zr (space group P6/mmm, lower in r²SCAN+rVV10 than its usual form) and grey Sn (space group Fd-3m).", "Magnetism: no moments. No lower state came from starting with parallel or opposed spins.", "Band gap (r²SCAN+rVV10): none, so it is a metal. The density of states at the Fermi level, averaged over about 0.1 eV, is 0.40 per eV per atom.", "In r²SCAN+rVV10 it is a metal with spin–orbit coupling and without it. The coupling hardly changes the density of states at the Fermi level, though the value then rounds to 0.41.", "In r²SCAN+rVV10 the coupling raises the formation energy by 0.004 eV per atom, to −0.771."]}, "run_times": {"this_calculation": ["r²SCAN+rVV10 single point, 8 runs: from 4 s (4 atoms, 5×5×5 k-mesh, spin-polarised) to 11 s (8 atoms, 256 k-points, spin-polarised, light settings) on 4 vCPUs (AMD EPYC), summing to 47 s.", "r²SCAN+rVV10 relaxation (4 atoms, 8×8×8 k-mesh, 5 steps): 5 s on 4 vCPUs (AMD EPYC).", "r²SCAN+rVV10 relaxation (4 atoms, 14×14×14 k-mesh, 4 steps): 7 s on 16 vCPUs (AMD EPYC).", "r²SCAN+rVV10 single point with band energies (4 atoms, 9×9×9 k-mesh, bands at 108 k-points): 5 s on 4 vCPUs (AMD EPYC).", "r²SCAN+rVV10 single point with density of states (4 atoms, 2,000 k-points): 5 s on 4 vCPUs (AMD EPYC).", "r²SCAN+rVV10+SOC single point with density of states (4 atoms, 2,000 k-points): 13 s on 16 vCPUs (Intel Xeon).", "Together these used 9.5 vCPU-minutes."]}}